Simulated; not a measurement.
{"series": "on amorphous HfO₂ with 6.7 OH per nm²: MCl₄ binds at O–H and loses Cl as HCl", "what_changes": "the central atom M", "about": "These values are gathered from the members' own records, and the series may have further members that aren't given here. A pair of members is compared in the methods that have both. The methods disagree on it if two put it in opposite orders, each by more than any stated margin, and it's otherwise too close to tell if one is within that margin. Signs are counted likewise. A percentage is null where the mean size is within the margin. Agreement between methods doesn't show that they're right.", "quantities": [{"quantity": "the largest rise on the whole way from the reactants to the products, any desorption included, in eV", "methods_and_checks": ["Plane-wave PAW DFT on slabs in the DFT code, with no zero-point terms. A learned potential proposed the structures, r²SCAN+rVV10 converged them, and any other method is a single point on those. This sort of step missed our check against measurements. Against 4 measured apparent activation energies, of silanes with silica's OH and of water with Al–CH₃, with zero-point terms added, r²SCAN+rVV10 was off by 0.27 eV on average (31% of their mean size), and too low in 2. On the same structures the error was 0.26 eV (30%) in HSE06-D3(BJ), 0.28 eV (33%) in rev-vdW-DF2, 0.48 eV (56%) in RPBE. Of 5 differences over 0.3 eV between those cases, r²SCAN+rVV10 had the right sign in 3, and was off by 0.45 eV (55%) on average. One reference was measured in supercritical CO₂, and one is our slope through two measured rates. No barrier of a metal precursor, or on a nitride, was checked. As a rough test of energies, one molecule's ligand exchanges in r²SCAN+rVV10 released this share of a whole cycle's measured heat, which includes the film's condensation: 72% for Al₂O₃. RPBE has no dispersion term, so can put a state that dispersion binds, as it does a large adsorbed molecule, far too high. The methods' agreement is therefore also counted without it."], "members": [{"member": "Hf", "note": "It lies at whichever site of one amorphous patch its own search chose, so a difference from another member can be that of their sites.", "r²SCAN+rVV10": 1.32, "HSE06-D3(BJ)": 1.35, "rev-vdW-DF2": 1.14, "RPBE": 0.94, "ωB97M-V": 1.36}, {"member": "Zr", "note": "Its own record lists a doubt. It lies at whichever site of one amorphous patch its own search chose, so a difference from another member can be that of their sites.", "r²SCAN+rVV10": 1.32, "HSE06-D3(BJ)": 1.29, "ωB97M-V": 1.43}], "agreement": {"margin": 0.03, "all methods but RPBE": {"on_each_member's_sign": {"agree": 2, "disagree": 0}, "on_each_pair's_order": {"agree": 0, "disagree": 1}}, "all methods": {"on_each_member's_sign": {"agree": 2, "disagree": 0}, "on_each_pair's_order": {"agree": 0, "disagree": 1}}, "HSE06-D3(BJ) against r²SCAN+rVV10": {"on_each_member's_sign": {"agree": 2, "disagree": 0}, "on_each_pair's_order": {"agree": 0, "disagree": 0, "too_close_to_tell": 1}, "mean_difference": 0.0, "mean_absolute_difference_as_percent_of_the_mean_size": 2.3, "mean_absolute_difference_in_changes_between_members_as_percent_of_their_mean_size": null}, "ωB97M-V against r²SCAN+rVV10": {"on_each_member's_sign": {"agree": 2, "disagree": 0}, "on_each_pair's_order": {"agree": 0, "disagree": 0, "too_close_to_tell": 1}, "mean_difference": 0.075, "mean_absolute_difference_as_percent_of_the_mean_size": 5.7, "mean_absolute_difference_in_changes_between_members_as_percent_of_their_mean_size": null}}}, {"quantity": "the adsorption energy, in eV", "methods_and_checks": ["Plane-wave PAW DFT on slabs in the DFT code, with no zero-point terms. A learned potential proposed the structures, r²SCAN+rVV10 converged them, and any other method is a single point on those. This sort of step missed our check against measurements. Against 4 measured apparent activation energies, of silanes with silica's OH and of water with Al–CH₃, with zero-point terms added, r²SCAN+rVV10 was off by 0.27 eV on average (31% of their mean size), and too low in 2. On the same structures the error was 0.26 eV (30%) in HSE06-D3(BJ), 0.28 eV (33%) in rev-vdW-DF2, 0.48 eV (56%) in RPBE. Of 5 differences over 0.3 eV between those cases, r²SCAN+rVV10 had the right sign in 3, and was off by 0.45 eV (55%) on average. One reference was measured in supercritical CO₂, and one is our slope through two measured rates. No barrier of a metal precursor, or on a nitride, was checked. As a rough test of energies, one molecule's ligand exchanges in r²SCAN+rVV10 released this share of a whole cycle's measured heat, which includes the film's condensation: 72% for Al₂O₃. RPBE has no dispersion term, so can put a state that dispersion binds, as it does a large adsorbed molecule, far too high. The methods' agreement is therefore also counted without it."], "members": [{"member": "Hf", "note": "It lies at whichever site of one amorphous patch its own search chose, so a difference from another member can be that of their sites.", "r²SCAN+rVV10": -2.85, "HSE06-D3(BJ)": -3.03, "rev-vdW-DF2": -2.37, "RPBE": -0.95, "ωB97M-V": -3.01}, {"member": "Zr", "note": "Its own record lists a doubt. It lies at whichever site of one amorphous patch its own search chose, so a difference from another member can be that of their sites.", "r²SCAN+rVV10": -2.75, "HSE06-D3(BJ)": -2.95, "rev-vdW-DF2": -2.3, "RPBE": -0.86, "ωB97M-V": -2.93}], "agreement": {"margin": 0.03, "all methods but RPBE": {"on_each_member's_sign": {"agree": 2, "disagree": 0}, "on_each_pair's_order": {"agree": 1, "disagree": 0}}, "all methods": {"on_each_member's_sign": {"agree": 2, "disagree": 0}, "on_each_pair's_order": {"agree": 1, "disagree": 0}}, "HSE06-D3(BJ) against r²SCAN+rVV10": {"on_each_member's_sign": {"agree": 2, "disagree": 0}, "on_each_pair's_order": {"agree": 1, "disagree": 0}, "mean_difference": -0.19, "mean_absolute_difference_as_percent_of_the_mean_size": 6.8, "mean_absolute_difference_in_changes_between_members_as_percent_of_their_mean_size": 20.0}, "rev-vdW-DF2 against r²SCAN+rVV10": {"on_each_member's_sign": {"agree": 2, "disagree": 0}, "on_each_pair's_order": {"agree": 1, "disagree": 0}, "mean_difference": 0.465, "mean_absolute_difference_as_percent_of_the_mean_size": 16.6, "mean_absolute_difference_in_changes_between_members_as_percent_of_their_mean_size": 30.0}, "ωB97M-V against r²SCAN+rVV10": {"on_each_member's_sign": {"agree": 2, "disagree": 0}, "on_each_pair's_order": {"agree": 1, "disagree": 0}, "mean_difference": -0.17, "mean_absolute_difference_as_percent_of_the_mean_size": 6.1, "mean_absolute_difference_in_changes_between_members_as_percent_of_their_mean_size": 20.0}, "RPBE against r²SCAN+rVV10": {"on_each_member's_sign": {"agree": 2, "disagree": 0}, "on_each_pair's_order": {"agree": 1, "disagree": 0}, "mean_difference": 1.9, "mean_absolute_difference_as_percent_of_the_mean_size": 67.7, "mean_absolute_difference_in_changes_between_members_as_percent_of_their_mean_size": 10.0}}}, {"quantity": "the reaction energy, in eV", "methods_and_checks": ["Plane-wave PAW DFT on slabs in the DFT code, with no zero-point terms. A learned potential proposed the structures, r²SCAN+rVV10 converged them, and any other method is a single point on those. This sort of step missed our check against measurements. Against 4 measured apparent activation energies, of silanes with silica's OH and of water with Al–CH₃, with zero-point terms added, r²SCAN+rVV10 was off by 0.27 eV on average (31% of their mean size), and too low in 2. On the same structures the error was 0.26 eV (30%) in HSE06-D3(BJ), 0.28 eV (33%) in rev-vdW-DF2, 0.48 eV (56%) in RPBE. Of 5 differences over 0.3 eV between those cases, r²SCAN+rVV10 had the right sign in 3, and was off by 0.45 eV (55%) on average. One reference was measured in supercritical CO₂, and one is our slope through two measured rates. No barrier of a metal precursor, or on a nitride, was checked. As a rough test of energies, one molecule's ligand exchanges in r²SCAN+rVV10 released this share of a whole cycle's measured heat, which includes the film's condensation: 72% for Al₂O₃. RPBE has no dispersion term, so can put a state that dispersion binds, as it does a large adsorbed molecule, far too high. The methods' agreement is therefore also counted without it."], "members": [{"member": "Hf", "note": "It lies at whichever site of one amorphous patch its own search chose, so a difference from another member can be that of their sites.", "r²SCAN+rVV10": -1.53, "HSE06-D3(BJ)": -1.68, "rev-vdW-DF2": -1.23, "RPBE": -0.31, "ωB97M-V": -1.65}, {"member": "Zr", "note": "Its own record lists a doubt. It lies at whichever site of one amorphous patch its own search chose, so a difference from another member can be that of their sites.", "r²SCAN+rVV10": -1.5, "HSE06-D3(BJ)": -1.69, "rev-vdW-DF2": -1.22, "RPBE": -0.31, "ωB97M-V": -1.67}], "agreement": {"margin": 0.03, "all methods but RPBE": {"on_each_member's_sign": {"agree": 2, "disagree": 0}, "on_each_pair's_order": {"agree": 0, "disagree": 0, "too_close_to_tell": 1}}, "all methods": {"on_each_member's_sign": {"agree": 2, "disagree": 0}, "on_each_pair's_order": {"agree": 0, "disagree": 0, "too_close_to_tell": 1}}, "HSE06-D3(BJ) against r²SCAN+rVV10": {"on_each_member's_sign": {"agree": 2, "disagree": 0}, "on_each_pair's_order": {"agree": 0, "disagree": 0, "too_close_to_tell": 1}, "mean_difference": -0.17, "mean_absolute_difference_as_percent_of_the_mean_size": 11.2, "mean_absolute_difference_in_changes_between_members_as_percent_of_their_mean_size": 133.3}, "rev-vdW-DF2 against r²SCAN+rVV10": {"on_each_member's_sign": {"agree": 2, "disagree": 0}, "on_each_pair's_order": {"agree": 0, "disagree": 0, "too_close_to_tell": 1}, "mean_difference": 0.29, "mean_absolute_difference_as_percent_of_the_mean_size": 19.1, "mean_absolute_difference_in_changes_between_members_as_percent_of_their_mean_size": 66.7}, "ωB97M-V against r²SCAN+rVV10": {"on_each_member's_sign": {"agree": 2, "disagree": 0}, "on_each_pair's_order": {"agree": 0, "disagree": 0, "too_close_to_tell": 1}, "mean_difference": -0.145, "mean_absolute_difference_as_percent_of_the_mean_size": 9.6, "mean_absolute_difference_in_changes_between_members_as_percent_of_their_mean_size": 166.7}, "RPBE against r²SCAN+rVV10": {"on_each_member's_sign": {"agree": 2, "disagree": 0}, "on_each_pair's_order": {"agree": 0, "disagree": 0, "too_close_to_tell": 1}, "mean_difference": 1.21, "mean_absolute_difference_as_percent_of_the_mean_size": 79.5, "mean_absolute_difference_in_changes_between_members_as_percent_of_their_mean_size": 100.0}}}]}